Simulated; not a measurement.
{"material": "HfO2 with Sn on 12.5% of the cation sites, stress-free", "series": ["HfO2 with 4 X on cation sites, in a cell of 32 formula units, stress-free: the element X changes", "Fluorite oxides with 4 Sn on cation sites, in a cell of 32 formula units, stress-free: the host changes", "HfO2 with n Sn on cation sites, in a cell of 32 formula units, stress-free: the number n changes"], "method": "Plane-wave PAW DFT in our DFT code, with static nuclei, in a neutral periodic cell of 32 formula units, Hf28Sn4O64. Structures were searched with the learned potential PET-MAD, which also proposed the steps, and relaxed on r²SCAN+rVV10's forces at the k-point (¼, ¼, ¼). Values in r²SCAN, PBEsol and LDA are each relaxed again in that functional, on its own lattice, and HSE06's are single points on the r²SCAN+rVV10 structures. Energies, gaps and charges are taken on four k-points that include Γ, after a search for lower electronic states, which also tries spin in the main method, and in the others if the gap is narrow. A gap is between the last filled and the first empty level there, a defect's included. The smooth cutoff is centred at 570 eV, or 510 eV in HSE06. The cell's edges are free and its angles held, but for the monoclinic phase's own. The polar phase's long axis is a, its polar and spacer layers alternate along b, and its polar axis is c. Space groups are those of the pure oxides. Each phase was tested for a plateau by relaxing its atoms further, towards 0.001 eV/Å, and then its cell if they moved, and any fall of over 0.5 meV per formula unit was kept. The cations are in one fixed quasi-random arrangement. Coordinations are Hoppe's effective ones, with their weighted bond lengths. The search for the tetragonal phase leans against forms in which Hf and Zr lose their eighth bond, and of two searches for a sevenfold phase, one that keeps it whole is preferred to one that half collapses. Two cells' levels are lined up by the mean electrostatic potential at their O atoms. There is no vibrational, surface or interface energy.", "known_errors": ["The checks against measurements give mean differences, for r²SCAN+rVV10 unless another method is named. Our marks were set beforehand. A value's is in brackets, and changes between compositions or stresses have to be within 50% of their size, with 80% going the right way.", "The polar phase's lattice constants, against measured ones of HfO2 with Ce, Y or Zr and of ZrO2: 0.6% off on 16 values (mark 1%). This met our marks.", "The HSE06 gap, against a film of Hf0.5Zr0.5O2: 6% too high on 1 value (mark 10%). This met our marks.", "The tetragonal phase's energy over the monoclinic's at 0 K, against the heats of that change in hot HfO2 and ZrO2: 28% too high on 2 values (mark 30%); the change is 98% off. This missed our marks.", "Whether the dopants with which one lab found a high remanent polarisation (Y, La, Sr, Ba, Nd, Sm and Er) favour polar over monoclinic HfO2, at 6.25%, more than those with a low one (Al, Ga, In, Mg, Co and Ni): 42 of 42 pairs go the right way. This met our marks. The order within either group wasn't tested.", "Which way HfO2's phases move with more Y, Sr, Ba, Mg or Ce, against experiment: 5 of 6 go the right way. This met our marks. The wrong one is Mg's.", "Other dopants weren't checked, nor the effects of vacancies or strain.", "VASP's r²SCAN+rVV10 differs by 6% on 23 energies (of 36 meV per formula unit on average).", "In undoped crystals, on 33 energies (of 47 meV per formula unit on average), the differences from the RPA are 6% for r²SCAN+rVV10, 33% for r²SCAN, 13% for PBEsol, 35% for LDA and 50% for HSE06.", "A doped cell's stress-free phases are searched twice, the second time harder. So a lower form may remain.", "Another quasi-random arrangement of the dopants changed 84 energies between phases by 24% on average, and 28 meV per formula unit at most."], "doubts": ["Some of these results are doubtful; see the notes after them."], "energy_over_the_polar_phase_meV_per_formula_unit": {"monoclinic (P2₁/c)": {"r²SCAN+rVV10": -34.3, "r²SCAN": -51.3, "PBEsol": -49.5, "LDA": -38.4, "HSE06": -59.9, "methods_agree_on_the_sign": "yes"}, "antipolar orthorhombic (Pbca)": {"r²SCAN+rVV10": -16.9, "r²SCAN": -11.2, "PBEsol": -13.8, "LDA": -16.9, "HSE06": -7.8, "methods_agree_on_the_sign": "yes"}, "tetragonal (P4₂/nmc)": {"r²SCAN+rVV10": 62.6, "r²SCAN": 58.3, "PBEsol": 55.9, "LDA": 57.3, "HSE06": 49.8, "methods_agree_on_the_sign": "yes"}, "non-polar orthorhombic (Pbcn)": {"r²SCAN+rVV10": 19.4, "r²SCAN": -22.9, "PBEsol": 21.6, "LDA": 75.9, "HSE06": -50.6, "methods_agree_on_the_sign": "no"}}, "lowest_of_these": {"r²SCAN+rVV10": "monoclinic", "r²SCAN": "monoclinic", "PBEsol": "monoclinic", "LDA": "monoclinic", "HSE06": "monoclinic"}, "r²SCAN+rVV10_over_the_polar_phase_in_two_other_quasi_random_arrangements_searched_once_meV_per_formula_unit": [{"monoclinic": -35.5, "antipolar": -15.8, "tetragonal": 59.1, "Pbcn": 18.0}, {"monoclinic": -34.7, "antipolar": -16.3, "tetragonal": 62.7, "Pbcn": 18.4}], "changes": {"from": "HfO2, stress-free", "the monoclinic (P2₁/c) phase's energy over the polar phase's, in meV per formula unit": {"r²SCAN+rVV10": 9.9, "r²SCAN": 10.4, "PBEsol": 11.3, "LDA": 11.2, "HSE06": 9.4, "methods_agree_on_the_sign": "yes"}, "the antipolar orthorhombic (Pbca) phase's energy over the polar phase's, in meV per formula unit": {"r²SCAN+rVV10": 2.9, "r²SCAN": 4.8, "PBEsol": 2.9, "LDA": 1.7, "HSE06": 5.6, "methods_agree_on_the_sign": "too close to tell"}, "the tetragonal (P4₂/nmc) phase's energy over the polar phase's, in meV per formula unit": {"r²SCAN+rVV10": -18.7, "r²SCAN": -24.4, "PBEsol": -19.4, "LDA": -11.0, "HSE06": -27.4, "methods_agree_on_the_sign": "yes"}, "the non-polar orthorhombic (Pbcn) phase's energy over the polar phase's, in meV per formula unit": {"r²SCAN+rVV10": -46.5, "r²SCAN": -43.3, "PBEsol": -41.0, "LDA": -47.1, "HSE06": -46.5, "methods_agree_on_the_sign": "yes"}, "the polar phase's gap, in eV": {"r²SCAN+rVV10": -0.55, "r²SCAN": -0.57, "PBEsol": -0.71, "LDA": -0.6, "HSE06": -0.62, "methods_agree_on_the_sign": "yes"}, "the polar phase's last filled and first empty levels, in eV": {"HSE06": [0.01, -0.62]}}, "phases": {"polar orthorhombic (Pca2₁)": {"search": "PET-MAD relaxed 51 starts, of which 51 kept this phase, and r²SCAN+rVV10 refined 2.", "r²SCAN+rVV10": {"a_b_c_A": [5.241, 5.013, 5.049], "volume_per_cation_site_A3": 33.16, "by_element": {"Sn": {"coordination": 6.5, "bond_A": 2.114, "bader_charge_e": 2.6}, "Hf": {"coordination": 6.8, "bond_A": 2.131, "bader_charge_e": 2.73}, "O": {"coordination": 3.4, "bond_A": 2.128, "bader_charge_e": -1.36}}, "mean_anion_shifts_from_fluorite_A": {"tetragonal_along_a": 0.358, "polar_along_c": 0.273, "antipolar_along_c": 0.287}, "rms_shift_from_the_pure_phase_A": 0.04}, "r²SCAN": {"a_b_c_A": [5.267, 5.024, 5.066]}, "PBEsol": {"a_b_c_A": [5.242, 5.016, 5.05]}, "LDA": {"a_b_c_A": [5.19, 4.976, 5.005]}, "gap_eV": {"r²SCAN+rVV10": 4.43, "r²SCAN": 4.41, "PBEsol": 3.67, "LDA": 3.77, "HSE06": 5.52}}, "monoclinic (P2₁/c)": {"search": "PET-MAD relaxed 51 starts, of which 51 kept this phase, and r²SCAN+rVV10 refined 2.", "r²SCAN+rVV10": {"a_b_c_A": [5.279, 5.093, 5.167], "angles_deg": [90.0, 90.0, 98.9], "volume_per_cation_site_A3": 34.31, "by_element": {"Sn": {"coordination": 6.5, "bond_A": 2.112, "bader_charge_e": 2.61}, "Hf": {"coordination": 6.7, "bond_A": 2.125, "bader_charge_e": 2.73}, "O": {"coordination": 3.4, "bond_A": 2.125, "bader_charge_e": -1.35}}}, "r²SCAN": {"a_b_c_A": [5.316, 5.116, 5.161], "angles_deg": [90.0, 90.0, 99.0]}, "PBEsol": {"a_b_c_A": [5.288, 5.1, 5.166], "angles_deg": [90.0, 90.0, 99.2]}, "LDA": {"a_b_c_A": [5.227, 5.051, 5.134], "angles_deg": [90.0, 90.0, 99.2]}, "gap_eV": {"r²SCAN+rVV10": 4.18, "r²SCAN": 4.16, "PBEsol": 3.46, "LDA": 3.56, "HSE06": 5.25}, "last_filled_and_first_empty_levels'_shifts_from_the_polar_phase_eV": {"HSE06": [0.07, -0.2]}}, "antipolar orthorhombic (Pbca)": {"search": "PET-MAD relaxed 51 starts, of which 51 kept this phase, and r²SCAN+rVV10 refined 2.", "r²SCAN+rVV10": {"a_b_c_A": [5.214, 4.991, 5.048], "volume_per_cation_site_A3": 32.84, "by_element": {"Sn": {"coordination": 6.8, "bond_A": 2.128, "bader_charge_e": 2.6}, "Hf": {"coordination": 6.9, "bond_A": 2.134, "bader_charge_e": 2.73}, "O": {"coordination": 3.5, "bond_A": 2.131, "bader_charge_e": -1.36}}}, "r²SCAN": {"a_b_c_A": [5.224, 5.006, 5.062]}, "PBEsol": {"a_b_c_A": [5.216, 4.994, 5.049]}, "LDA": {"a_b_c_A": [5.175, 4.952, 5.005]}, "gap_eV": {"r²SCAN+rVV10": 4.51, "r²SCAN": 4.46, "PBEsol": 3.77, "LDA": 3.88, "HSE06": 5.62}, "last_filled_and_first_empty_levels'_shifts_from_the_polar_phase_eV": {"HSE06": [-0.12, -0.02]}}, "tetragonal (P4₂/nmc)": {"search": "PET-MAD relaxed 67 starts, of which 48 kept this phase, and r²SCAN+rVV10 refined 5.", "r²SCAN+rVV10": {"a_b_c_A": [5.226, 5.063, 5.057], "volume_per_cation_site_A3": 33.46, "by_element": {"Sn": {"coordination": 5.7, "bond_A": 2.062, "bader_charge_e": 2.59}, "Hf": {"coordination": 6.4, "bond_A": 2.126, "bader_charge_e": 2.74}, "O": {"coordination": 3.2, "bond_A": 2.119, "bader_charge_e": -1.36}}, "rms_shift_from_the_pure_phase_A": 0.23, "share_of_Hf_and_Zr_with_eight_bonds_of_those_that_vacancies_allow": 0.61}, "r²SCAN": {"a_b_c_A": [5.252, 5.076, 5.07]}, "PBEsol": {"a_b_c_A": [5.218, 5.067, 5.059]}, "LDA": {"a_b_c_A": [5.155, 5.025, 5.017]}, "gap_eV": {"r²SCAN+rVV10": 4.47, "r²SCAN": 4.48, "PBEsol": 3.69, "LDA": 3.74, "HSE06": 5.56}, "last_filled_and_first_empty_levels'_shifts_from_the_polar_phase_eV": {"HSE06": [0.0, 0.04]}}, "non-polar orthorhombic (Pbcn)": {"search": "PET-MAD relaxed 51 starts, of which 51 kept this phase, and r²SCAN+rVV10 refined 2.", "r²SCAN+rVV10": {"a_b_c_A": [5.709, 4.889, 5.201], "volume_per_cation_site_A3": 36.29, "by_element": {"Sn": {"coordination": 5.9, "bond_A": 2.066, "bader_charge_e": 2.62}, "Hf": {"coordination": 5.8, "bond_A": 2.081, "bader_charge_e": 2.74}, "O": {"coordination": 2.9, "bond_A": 2.079, "bader_charge_e": -1.36}}}, "r²SCAN": {"a_b_c_A": [5.735, 4.893, 5.219]}, "PBEsol": {"a_b_c_A": [5.712, 4.896, 5.199]}, "LDA": {"a_b_c_A": [5.641, 4.874, 5.146]}, "gap_eV": {"r²SCAN+rVV10": 4.79, "r²SCAN": 4.73, "PBEsol": 4.04, "LDA": 4.17, "HSE06": 5.9}, "last_filled_and_first_empty_levels'_shifts_from_the_polar_phase_eV": {"HSE06": [-0.37, 0.01]}}}, "r²SCAN+rVV10_structure_of_the_polar_phase": {"cell_A": [[10.482, 0.0, 0.0], [0.0, 10.025, 0.0], [0.0, 0.0, 10.098]], "fractional_positions": {"Sn": "0.0194 0.0069 0.0047; 0.2300 0.5061 0.2548; 0.5209 0.5059 0.5053; 0.4818 0.7432 0.7520", "Hf": "0.0167 0.0090 0.4983; 0.9838 0.2410 0.2495; 0.9830 0.2399 0.7495; 0.0168 0.5098 0.9993; 0.0137 0.5081 0.5010; 0.9827 0.7408 0.2504; 0.9851 0.7429 0.7494; 0.2361 0.0097 0.2505; 0.2333 0.0083 0.7501; 0.2661 0.2435 0.9999; 0.2666 0.2415 0.5011; 0.2329 0.5078 0.7477; 0.2663 0.7403 0.9994; 0.2656 0.7413 0.4972; 0.5155 0.0105 0.0008; 0.5155 0.0070 0.4990; 0.4854 0.2447 0.2510; 0.4832 0.2398 0.7501; 0.5161 0.5096 0.9972; 0.4831 0.7403 0.2470; 0.7330 0.0085 0.2483; 0.7340 0.0080 0.7506; 0.7662 0.2425 0.9983; 0.7659 0.2393 0.4993; 0.7329 0.5088 0.2483; 0.7367 0.5088 0.7503; 0.7662 0.7440 0.9997; 0.7656 0.7420 0.4998", "O": "0.1338 0.1440 0.1248; 0.1173 0.1464 0.3749; 0.1334 0.1454 0.6255; 0.1148 0.1441 0.8757; 0.0663 0.4103 0.1803; 0.1826 0.4104 0.4348; 0.0650 0.4106 0.6812; 0.1846 0.4118 0.9291; 0.1352 0.6439 0.1259; 0.1134 0.6439 0.3757; 0.1341 0.6450 0.6246; 0.1168 0.6455 0.8749; 0.0667 0.9100 0.1840; 0.1847 0.9118 0.4301; 0.0671 0.9106 0.6785; 0.1831 0.9105 0.9305; 0.3843 0.1096 0.1260; 0.3676 0.1074 0.3757; 0.3830 0.1036 0.6252; 0.3651 0.1062 0.8755; 0.3159 0.3417 0.1817; 0.4338 0.3418 0.4322; 0.3160 0.3388 0.6815; 0.4340 0.3399 0.9307; 0.3867 0.6086 0.1184; 0.3599 0.6081 0.3664; 0.3867 0.6050 0.6181; 0.3674 0.6064 0.8692; 0.3166 0.8423 0.1778; 0.4329 0.8392 0.4282; 0.3158 0.8376 0.6803; 0.4327 0.8421 0.9305; 0.6345 0.1465 0.1250; 0.6165 0.1439 0.3747; 0.6331 0.1422 0.6248; 0.6152 0.1460 0.8752; 0.5666 0.4115 0.1780; 0.6834 0.4084 0.4288; 0.5676 0.4085 0.6843; 0.6858 0.4139 0.9309; 0.6349 0.6459 0.1232; 0.6127 0.6422 0.3738; 0.6365 0.6406 0.6226; 0.6159 0.6481 0.8711; 0.5658 0.9117 0.1800; 0.6835 0.9097 0.4287; 0.5668 0.9079 0.6794; 0.6833 0.9127 0.9317; 0.8850 0.1042 0.1207; 0.8668 0.1046 0.3724; 0.8835 0.1041 0.6228; 0.8633 0.1092 0.8718; 0.8167 0.3384 0.1808; 0.9328 0.3390 0.4300; 0.8163 0.3393 0.6788; 0.9340 0.3417 0.9297; 0.8838 0.6051 0.1247; 0.8640 0.6054 0.3752; 0.8848 0.6060 0.6259; 0.8672 0.6088 0.8753; 0.8160 0.8394 0.1808; 0.9344 0.8391 0.4313; 0.8162 0.8391 0.6807; 0.9336 0.8430 0.9305"}}, "notes_on_the_results": {"doubts": ["The cell that is listed as tetragonal is so only on average. It has distorted with the cell's own period, and only 61% of the Hf and Zr that could have eight bonds keep them. An undistorted tetragonal phase would lie higher."]}, "run_times": ["one phase's search with PET-MAD, and its r²SCAN+rVV10 relaxations in our DFT code, 3 runs (96 atoms): 238 to 620 s each on 4 vCPUs (AMD EPYC).", "one phase's search with PET-MAD, and its r²SCAN+rVV10 relaxations in our DFT code, 17 runs (96 atoms): 159 to 697 s each on 8 vCPUs (AMD EPYC).", "tighter r²SCAN+rVV10 relaxations of the phases in our DFT code, 15 runs (96 atoms): 68 to 213 s each on 8 vCPUs (AMD EPYC, Intel Xeon).", "r²SCAN+rVV10 single points in our DFT code, with a search for lower electronic states and Bader charges (96 atoms): 981 s on 16 vCPUs (AMD EPYC).", "the phases, bands and saddle relaxed again in r²SCAN, in our DFT code, with steps from PET-MAD (96 atoms): 3,336 s on 8 vCPUs (AMD EPYC).", "tighter r²SCAN relaxations of the phases in our DFT code (96 atoms): 241 s on 8 vCPUs (AMD EPYC).", "r²SCAN single points in our DFT code, with a search for lower electronic states (96 atoms): 705 s on 16 vCPUs (Intel Xeon).", "the phases, bands and saddle relaxed again in PBEsol, in our DFT code, with steps from PET-MAD (96 atoms): 1,692 s on 8 vCPUs (AMD EPYC).", "tighter PBEsol relaxations of the phases in our DFT code (96 atoms): 185 s on 8 vCPUs (AMD EPYC).", "PBEsol single points in our DFT code, with a search for lower electronic states (96 atoms): 151 s on 16 vCPUs (AMD EPYC).", "the phases, bands and saddle relaxed again in LDA, in our DFT code, with steps from PET-MAD (96 atoms): 1,812 s on 8 vCPUs (AMD EPYC).", "tighter LDA relaxations of the phases in our DFT code (96 atoms): 426 s on 8 vCPUs (AMD EPYC).", "LDA single points in our DFT code, with a search for lower electronic states (96 atoms): 156 s on 16 vCPUs (AMD EPYC).", "HSE06 single points in our DFT code, with a search for lower electronic states (96 atoms): 98 s on one H200.", "r²SCAN+rVV10 single points in our DFT code, with a search for lower electronic states, 2 runs (96 atoms): 201 to 209 s each on 16 vCPUs (AMD EPYC).", "HSE06 single points in our DFT code, with a search for lower electronic states (96 atoms): 97 s on one H100."]}